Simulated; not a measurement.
{"formula": "Fe6CoSi", "space_group": "P4/mmm", "property": "surface energy and work function", "of": {"face": "(1 0 1)", "terminations": ["half a plane of Fe, with 2 Fe at 0.80 Å and 2 Fe at 1.62 Å beneath it as cut", "half a plane of Fe, with CoSi at 0.80 Å beneath it as cut"]}, "method": {"name": "r²SCAN on a slab", "program": "dft", "known_error": "In our r²SCAN tests on four faces of Fe and Ni, work functions were 0.25 to 1.0 eV too low, and Fe's mean surface energy matched measurement; other magnets' are untested."}, "notes": ["The slab was started in the crystal's magnetic order, and no other was tried at the face.", "The surface stress is rough: in our test on one face of a metal, it went from 0.8 to 1.9 N/m with the mesh and the thickness.", "The moments are sizes, for each element's outermost atoms, however deep those lie. Each is within a sphere whose radius is about 0.4 of its atom's shortest bond, so a change in that bond at the face changes the value by that alone.", "The cut leaves half of one plane on each side, and a face that ends in a whole plane can have very different values.", "The slab's two sides differ, so its energy and stress are their means, and any pair of numbers is in the order of the terminations.", "The slab is bare and stoichiometric. A learned potential (PET-OMat) chose its cut and starting positions, from which r²SCAN relaxed it, with its middle held. A reconstruction may have been missed, and no other thickness was tried.", "The remaining notes are on the crystal's structure and ground state.", "r²SCAN puts the magnetic metals Cr, Fe and Co too low in energy beside many of their compounds, so one that has been made can seem unstable, most of all where that element is among its competing phases.", "r²SCAN can give a metal moments that are too large, or that the real one lacks, and can choose the wrong order."], "structure": {"cell": {"a": 3.972, "c": 5.785}, "sites": [["Fe", "1a", 0, 0, 0], ["Fe", "1d", 0.5, 0.5, 0.5], ["Fe", "4i", 0, 0.5, 0.2549], ["Co", "1b", 0, 0, 0.5], ["Si", "1c", 0.5, 0.5, 0]], "relaxed_in": "r²SCAN", "starting_structure": "a calculated one from the Open Quantum Materials Database", "slab": {"atoms": 32, "thickness_A": 13.1, "surface_cell": {"a": 3.97, "b": 7.02, "gamma": 90.0}}}, "values": {"mean_surface_energy_J_per_m2": 2.58, "work_function_eV": [4.02, 4.32], "mean_tensile_surface_stress_averaged_over_directions_N_per_m": 1.6, "outer_atoms_move_out_from_slab_middle_A": [{"Fe": -0.17}, {"Fe": -0.12}], "moment_within_spheres_of_topmost_atoms_μB": [{"Fe": 3.12, "Co": 2.02}, {"Fe": 3.06, "Co": 2.01}], "their_moment_within_spheres_in_the_crystal_μB": [{"Fe": 2.65, "Co": 2.02}, {"Fe": 2.65, "Co": 2.02}]}, "ground_state": {"method": "r²SCAN", "program": "dft", "energy_above_hull_meV_per_atom": 29, "magnetic_order": "ferromagnetic"}, "notes_on_the_results": {"notes": ["The cut breaks 35.9 Fe–Fe (2.44 to 2.81 Å), 25.1 Fe–Si (2.47 to 2.89 Å) and 17.9 Fe–Co (2.44 to 2.89 Å) bonds per nm², for the two new faces together.", "Another cut of this face gives 2.61 J/m², as the mean of its two sides.", "Another cut of this face gives 2.61 J/m²."]}, "run_times": {"this_property": ["The learned potential PET-OMat, first guess at the structure, which DFT may not use (8 atoms): 7 s on 4 vCPUs (Intel Xeon).", "The learned potential PET-OMat, screening and relaxations of candidate slabs, 4 runs (at most 96 atoms): from 24 s (1 face) to 3.4 min (13 faces) on 16 vCPUs, summing to 5.1 min.", "r²SCAN relaxation in a fixed cell (24 atoms, 70 k-points, spin-polarised, cell with vacuum, 4 steps): 7.2 min on 4 vCPUs (Intel Xeon Platinum 8488C).", "r²SCAN relaxation in a fixed cell, 4 runs (spin-polarised, cell with vacuum): from 36 s (16 atoms, 100 k-points, 4 steps) to 6.8 min (64 atoms, 30 k-points, 5 steps) on 16 vCPUs, summing to 15 min.", "r²SCAN single point (24 atoms, 140 k-points, spin-polarised, cell with vacuum): 6 s on one H100 GPU.", "r²SCAN single point, 6 runs (spin-polarised): from 46 s (16 atoms, 196 k-points, cell with vacuum) to 7.6 min (64 atoms, 56 k-points, cell with vacuum) on 16 vCPUs, summing to 18 min.", "r²SCAN single point, 2 runs (8 atoms, spin-polarised): 36 s (2,352 k-points) and 2.0 min (2,380 k-points) on 4 vCPUs.", "Together these used 11 vCPU-hours and 6 s of an H100.", "These runs were for 5 cuts of its faces together."]}}